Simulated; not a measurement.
{"formula": "Bi7Sb3", "space_group": "R3m", "property": "Mössbauer parameters", "of": {"nucleus": "121Sb"}, "method": {"name": "r²SCAN+rVV10", "program": "dft", "known_error": "In our tests its isomer shifts missed 16 measured ones by 0.5 mm/s on average, and its quadrupole couplings missed 83 measured ones of various elements, three of them Sb's, by 10% in the median."}, "notes": ["The parameters are for atoms at rest. Velocities are for the γ ray of 37.13 keV. The coupling is eQVzz, for the ground level's tabulated quadrupole moment Q of −543 mb (Stone, IAEA, INDC(NDS)-0833, 2021). A site's number counts its element's sites in the structure's order.", "The isomer shift is against InSb, from the density at the nucleus by a straight line that is fitted to the measured shifts of 16 sites. In our tests that line put InSb itself at +0.47 mm/s, and not at zero. How well it ranks similar crystals hasn't been tested.", "Spin–orbit coupling is left out, which can move the gradients at and beside Bi and Sb. In our tests it moved some heavy elements' by next to nothing, and Bi's in Bi₂Se₃ by over half."], "structure": {"cell": {"a": 4.466, "c": 59.379}, "sites": [["Bi", "3a", 0, 0, 0], ["Bi", "3a", 0, 0, 0.0924], ["Bi", "3a", 0, 0, 0.1994], ["Bi", "3a", 0, 0, 0.292], ["Bi", "3a", 0, 0, 0.5978], ["Bi", "3a", 0, 0, 0.6943], ["Bi", "3a", 0, 0, 0.8009], ["Sb", "3a", 0, 0, 0.3998], ["Sb", "3a", 0, 0, 0.4935], ["Sb", "3a", 0, 0, 0.892]], "relaxed_in": "r²SCAN+rVV10", "starting_structure": "a guess, made by putting other elements into another crystal's structure, and relaxing or resizing it with learned potentials"}, "values": {"sites": {"Sb1": {"isomer_shift_mm_per_s": -2.72, "quadrupole_coupling_mm_per_s": 2.64, "Vzz_1e21_V_per_m2": -6.02, "asymmetry": 0, "Vzz_axis": "along c"}, "Sb2": {"isomer_shift_mm_per_s": -2.45, "quadrupole_coupling_mm_per_s": 3.03, "Vzz_1e21_V_per_m2": -6.9, "asymmetry": 0, "Vzz_axis": "along c"}, "Sb3": {"isomer_shift_mm_per_s": -2.42, "quadrupole_coupling_mm_per_s": 2.52, "Vzz_1e21_V_per_m2": -5.74, "asymmetry": 0, "Vzz_axis": "along c"}}, "mean_isomer_shift_mm_per_s": -2.53}, "ground_state": {"method": "r²SCAN+rVV10", "program": "dft", "energy_above_hull_meV_per_atom": 12, "magnetic_order": "none"}, "notes_on_the_results": {"notes": ["By Löwdin's projections, Sb1's valence shell holds 1.80 s and 3.22 p electrons, of which the p orbital along the axis of Vzz holds 1.13 electrons, and the two across it 1.04 each on average; Sb2's valence shell holds 1.79 s and 3.26 p electrons, of which the p orbital along the axis of Vzz holds 1.15 electrons, and the two across it 1.05 each on average; Sb3's valence shell holds 1.79 s and 3.27 p electrons, of which the p orbital along the axis of Vzz holds 1.15 electrons, and the two across it 1.06 each on average. These counts move charge from anions to cations, so they compare only between sites with like neighbours, and to about 0.03 electron. In our tests an imbalance of under 0.2 electron followed the gradient poorly. In a few test crystals an s electron was worth about −19 mm/s of shift, and a p electron +1."]}, "run_times": {"this_property": ["r²SCAN+rVV10 single point with electric field gradients, 2 runs (10 atoms): 23 s (675 k-points) and 34 s (1,323 k-points) on 16 vCPUs (AMD EPYC).", "r²SCAN+rVV10 single point (10 atoms, 242 k-points): 78 s on 4 vCPUs (AMD EPYC).", "Together these used 20 vCPU-minutes."]}}